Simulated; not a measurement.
{"formula": "SrCuScS3", "space_group": "Cmcm", "property": "lattice thermal conductivity", "of": {"temperature_K": 300}, "method": {"name": "the phonons' Boltzmann equation with three-phonon, four-phonon and isotope scattering, and wave-like tunnelling between branches, on forces from r²SCAN", "program": "The DFT code, phono3py 4.13 and FourPhonon 1.3, with our own scripts for the force constants", "known_error": "In our test of r²SCAN near 300 K on 44 crystals that are bonded in three dimensions, it lay typically 13% above single crystals' measured values and 50% above polycrystals', and one in ten was off by a factor of 2."}, "notes": ["The crystal is taken as perfectly ordered, and any mixing of its elements on one kind of site, as in a solid solution, would usually lower the conductivity, and greatly if their masses differ widely.", "The conductivity is a mean over directions, for the perfect lattice as it is at 0 K, whether or not that survives to this temperature.", "The force constants were fitted to the forces in 118 randomly displaced supercells, with Born charges found by perturbation theory with r²SCAN.", "The strongest bonds set the cubic forces' share, which says little of a loosely held atom.", "The carriers' medians are weighted by the heat that each mode carries, and that of the free path needn't be the product of the other two. These medians follow whichever modes still carry the heat, so more scattering can raise them.", "The carriers' speed along a direction is only its part that way, and the figures that name no direction are of the mean.", "Branches are counted from the lowest at each wavevector.", "The phonons' mesh has 750 wavevectors, and a listed mode's share of the heat is that of all its equivalent wavevectors together. The modes nearest Γ also stand for the longer waves that the mesh misses, so their shares, and those of the lowest frequencies, depend on the mesh.", "Tunnelling between branches is in the conductivity, and is left out of the shares of the heat and of the medians.", "An element's sites are numbered in the order in which the structure lists them.", "Wavevectors q are in the reciprocal axes of the conventional cell. After ≡ comes the shortest equivalent one.", "The remaining notes are on the crystal's structure and ground state.", "r²SCAN puts Cu's and Ag's filled d levels too high, so such a compound's gap is typically 0.6 to 1.1 eV too narrow, and can close."], "structure": {"cell": {"a": 3.827, "b": 12.907, "c": 9.745}, "sites": [["Sr", "4c", 0, 0.2522, 0.25], ["Cu", "4c", 0, 0.5292, 0.25], ["Sc", "4a", 0, 0, 0], ["S", "4c", 0, 0.9276, 0.25], ["S", "8f", 0, 0.3679, 0.5587]], "relaxed_in": "r²SCAN", "starting_structure": "a calculated one from the Open Quantum Materials Database"}, "values": {"conductivity_W_per_m_K": 2.8, "conductivity_by_axis_W_per_m_K": {"a": 4.1, "b": 2.1, "c": 2.1}, "isotopically_pure_conductivity_W_per_m_K": 2.8, "conductivity_in_100_nm_grains_W_per_m_K": 2.1, "conductivity_by_axis_within_one_100_nm_grain_W_per_m_K": {"a": 3.2, "b": 1.3, "c": 1.8}, "frequency_below_which_heat_is_carried_in_100_nm_grains_cm-1": {"50%": 84, "90%": 197}, "percent_of_heat_by_the_lowest_three_branches_in_100_nm_grains": 45, "lattice_thermal_diffusivity_mm2_per_s": 1.5, "isochoric_heat_capacity_MJ_per_m3_K": 1.9, "heat_carriers": {"median_free_path_nm": 15, "median_speed_km_per_s": 2.8, "median_lifetime_ps": 6.0, "percent_of_heat_capacity_that_carries_half_the_heat": 1.3}, "heat_carriers_along_the_best_direction": {"median_speed_km_per_s": 2.4, "median_lifetime_ps": 5.0, "percent_of_heat_capacity_that_carries_half_the_heat": 1.3}, "heat_carriers_along_the_worst_direction": {"median_speed_km_per_s": 2.7, "median_lifetime_ps": 14, "percent_of_heat_capacity_that_carries_half_the_heat": 0.13}, "frequency_below_which_heat_is_carried_cm-1": {"50%": 60, "90%": 189}, "percent_of_heat_by_frequency_cm-1": {"0 to 25": 12, "25 to 50": 28, "50 to 75": 17, "75 to 100": 12, "100 to 125": 7, "125 to 150": 5, "150 to 175": 7, "175 to 200": 5, "200 to 225": 2, "225 to 250": 2, "over 250": 3}, "percent_of_heat_by_branch": {"1": 13, "2": 18, "3": 26, "4": 3, "5": 3, "6": 3, "7 to 36": 32}, "modes_that_carry_the_most_heat": [{"branch": 3, "at": "q = (0, 1/5, 0)", "equivalent_wavevectors": 2, "frequency_cm-1": 27, "speed_km_per_s": 5.1, "lifetime_ps": 68, "percent_of_heat": 4.7}, {"branch": 3, "at": "q = (1/15, 0, 0)", "equivalent_wavevectors": 2, "frequency_cm-1": 35, "speed_km_per_s": 5.9, "lifetime_ps": 38, "percent_of_heat": 4.2}, {"branch": 2, "at": "q = (1/15, 1/5, 0)", "equivalent_wavevectors": 4, "frequency_cm-1": 25, "speed_km_per_s": 3.1, "lifetime_ps": 67, "percent_of_heat": 3.4}, {"branch": 3, "at": "q = (1/15, 1/5, 1/5)", "equivalent_wavevectors": 8, "frequency_cm-1": 52, "speed_km_per_s": 4.4, "lifetime_ps": 10, "percent_of_heat": 2.0}, {"branch": 3, "at": "q = (1/15, 1/5, 0)", "equivalent_wavevectors": 4, "frequency_cm-1": 45, "speed_km_per_s": 5.6, "lifetime_ps": 12, "percent_of_heat": 1.9}, {"branch": 2, "at": "q = (0, 0, 1/5)", "equivalent_wavevectors": 2, "frequency_cm-1": 22, "speed_km_per_s": 3.1, "lifetime_ps": 47, "percent_of_heat": 1.8}, {"branch": 3, "at": "q = (0, 2/5, 0)", "equivalent_wavevectors": 2, "frequency_cm-1": 52, "speed_km_per_s": 4.7, "lifetime_ps": 34, "percent_of_heat": 1.7}, {"branch": 3, "at": "q = (1/15, 0, 1/5)", "equivalent_wavevectors": 4, "frequency_cm-1": 47, "speed_km_per_s": 4.5, "lifetime_ps": 14, "percent_of_heat": 1.7}], "heat_capacity_weighted_anharmonic_linewidth_percent_of_frequency": 2.5, "cubic_forces_at_classical_thermal_displacements_percent_of_harmonic": 20, "four_phonon_percent_of_heat_carrying_phonons_scattering": 12, "tunnelling_percent_of_conductivity": 7}, "ground_state": {"method": "r²SCAN", "program": "dft", "energy_above_hull_meV_per_atom": 0, "magnetic_order": "none"}, "notes_on_the_results": {"notes": ["The conductivity would be 14% higher without four-phonon scattering, and 1% lower in the relaxation-time approximation.", "Our own correction for the longest sound waves, which phono3py's mesh samples poorly, gives 11% of the conductivity.", "The grains' walls are taken to scatter every phonon. The conductivity in grains includes 0.20 W/(m K) of tunnelling, which was calculated again with the walls' scattering added to the modes' widths. The values by axis within one grain include tunnelling.", "Tunnelling isn't calculated again for the mean values without four-phonon scattering and with one isotope of each element, but is held at 0.20 W/(m K).", "By the fitted force constants, the lowest optical mode at Γ is 69 cm⁻¹, moving the atoms mostly along c, with 54% of its kinetic energy on Sr, 18% on S (12% on S2), 14% on Cu and 14% on Sc; and the lowest mode of the waves that double the cell, at the zone-boundary point q = (1, 0, 0) ≡ (0, 1, 0), is 25 cm⁻¹, moving the atoms mostly along c, with 33% of its kinetic energy on Sr, 31% on S (22% on S2), 19% on Sc and 17% on Cu. Under 40 cm⁻¹ the fit can be off by tens of cm⁻¹, and can hide a weak instability. A mode can be low because its atoms are heavy, so these shares needn't show which atom is held most loosely.", "A separate calculation of its harmonic spectrum, by frozen waves, found no imaginary mode at its own wavevectors.", "The remaining notes are on the crystal's structure and ground state.", "The crystal's relaxation began in space group Pnma with 24 atoms in the primitive cell, and ended within 0.03 Å of the higher symmetry of space group Cmcm."]}, "run_times": {"this_property": ["Drawing of randomly displaced supercells: 2 s on 4 vCPUs (AMD EPYC).", "r²SCAN single point, 104 runs: from 7 s (36 atoms, 12 k-points) to 83 s (60 atoms, 24 k-points) on 16 vCPUs, summing to 35 min.", "r²SCAN single point, 18 runs (36 atoms): from 21 s (2×2×2 k-mesh) to 30 s (10 k-points) on 4 vCPUs (Intel Xeon), summing to 7.6 min.", "r²SCAN DFPT permittivity and Born charges with their ground state (12 atoms, 96 k-points, further k-points of its own for the field's response): 49 s on 16 vCPUs (Intel Xeon).", "phono3py and FourPhonon, phonon Boltzmann transport with three-phonon scattering and randomly sampled four-phonon processes, after a fit of force constants to given forces (12 atoms, 750 three-phonon q-points): 3.9 min on 16 vCPUs (AMD EPYC).", "Together these used 11 vCPU-hours."]}}